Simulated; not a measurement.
{"formula": "Y6RhTe2", "space_group": "Pnma", "property": "surface energy and work function", "of": {"face": "(0 0 1)", "termination": "Te, with Y at 0.83 Å and Y at 1.21 Å beneath it as cut"}, "method": {"name": "r²SCAN+rVV10 on a slab", "program": "dft", "known_error": "In our r²SCAN tests on four faces of Fe and Ni, work functions were 0.25 to 1.0 eV too low, and Fe's mean surface energy matched measurement; other magnets' are untested."}, "notes": ["The slab was started in the crystal's magnetic order, and no other was tried at the face.", "The surface stress is rough: in our test on one face of a metal, it went from 0.8 to 1.9 N/m with the mesh and the thickness.", "The cut isn't flat, but goes round some atoms.", "The cut breaks 11.5 Y–Y (3.34 to 3.79 Å), 9.2 Y–Te (3.09 to 3.30 Å) and 2.3 Y–Rh (3.09 Å) bonds per nm², for the two new faces together.", "The slab is bare and stoichiometric. A learned potential (PET-OMat) chose its cut and starting positions, from which r²SCAN+rVV10 relaxed it, with its middle held. A reconstruction may have been missed, and no other thickness was tried.", "The values leave out spin–orbit coupling."], "caution": "The crystal's structure or ground state is in some doubt; see the notes after the results.", "structure": {"cell": {"a": 21.718, "b": 4.01, "c": 11.499}, "sites": [["Y", "4c", 0.0045, 0.25, 0.1161], ["Y", "4c", 0.1096, 0.25, 0.8023], ["Y", "4c", 0.1525, 0.25, 0.5266], ["Y", "4c", 0.2645, 0.25, 0.2379], ["Y", "4c", 0.3569, 0.25, 0.5602], ["Y", "4c", 0.4766, 0.25, 0.8814], ["Rh", "4c", 0.4271, 0.25, 0.1333], ["Te", "4c", 0.1247, 0.25, 0.2634], ["Te", "4c", 0.2383, 0.25, 0.9545]], "relaxed_in": "r²SCAN+rVV10", "starting_structure": "a calculated one from the Materials Project", "slab": {"atoms": 36, "thickness_A": 11.5, "surface_cell": {"a": 4.01, "b": 21.72, "gamma": 90.0}}}, "values": {"surface_energy_J_per_m2": 1.0, "work_function_eV": 3.26, "tensile_surface_stress_averaged_over_directions_N_per_m": 0.8, "outer_atoms_move_out_from_slab_middle_A": {"Te": -0.06}}, "ground_state": {"method": "r²SCAN+rVV10", "program": "dft", "energy_above_hull_meV_per_atom": 4, "magnetic_order": "ferromagnetic", "kind_of_order_is_decided_in_this_method": false}, "notes_on_the_results": {"notes": ["The remaining notes are on the crystal's structure and ground state.", "Learned potentials relaxed some other structures of this formula and put them higher, and DFT didn't calculate them, so one may still be lower.", "The magnetic order is undecided, since a rougher run with opposed spins, which are slight within the atomic spheres, ended near or below parallel spins and wasn't followed up. DFT often gives a metal weak moments that the real one lacks, so this one's may not be real."]}, "run_times": {"this_property": ["The learned potential PET-OMat, first guess at the structure, which DFT may not use (36 atoms): 16 s on 4 vCPUs (AMD EPYC).", "The learned potential PET-OMat, screening and relaxations of candidate slabs, 4 runs: from 1.7 min (at most 96 atoms, 1 face) to 4.3 min (at most 109 atoms, 6 faces) on 16 vCPUs, summing to 10 min.", "r²SCAN+rVV10 relaxation in a fixed cell, 4 runs (spin-polarised, cell with vacuum): from 4.5 min (36 atoms, 18 k-points, 6 steps) to 21 min (72 atoms, 18 k-points, 8 steps) on 16 vCPUs (AMD EPYC), summing to 49 min.", "r²SCAN+rVV10 single point, 7 runs (spin-polarised): from 4.2 min (36 atoms, 42 k-points, cell with vacuum) to 25 min (72 atoms, 42 k-points, cell with vacuum) on 16 vCPUs, summing to 77 min.", "Together these used 36 vCPU-hours.", "These runs were for 4 cuts of its faces together."]}}